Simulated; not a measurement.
{"formula": "Mg2Pt2Ge", "space_group": "C2/c", "property": "electric field gradients and quadrupole couplings", "method": {"name": "r²SCAN", "program": "dft", "known_error": "These runs use's own PAW data, which differ from the ground state's."}, "notes": ["The gradients are for atoms at rest. Vzz is the tensor's principal value of largest size. A coupling is the size of eQVzz/h, for the isotope's tabulated quadrupole moment Q (Stone, IAEA, INDC(NDS)-0833, 2021).", "Spin–orbit coupling is left out, which can move the gradients at and beside Pt. In our tests it moved some heavy elements' by next to nothing, and Bi's in Bi₂Se₃ by over half.", "We haven't compared a gradient at Pt with measurement, so the known error doesn't cover it."], "caution": "Some of these results are doubtful; see the notes after them.", "structure": {"cell": {"a": 9.552, "b": 5.123, "c": 7.324, "beta": 103.17}, "sites": [["Mg", "8f", 0.158, 0.1341, 0.1566], ["Pt", "8f", 0.1279, 0.3718, 0.494], ["Ge", "4e", 0, 0.6807, 0.25]], "relaxed_in": "r²SCAN", "starting_structure": "a calculated one from the Alexandria database"}, "values": {"sites": {"Mg": {"Vzz_1e21_V_per_m2": -1.36, "asymmetry": 0.63, "isotope": "25Mg", "quadrupole_coupling_size_MHz": 6.53, "highest_NQR_line_MHz": 1.84}, "Pt": {"Vzz_1e21_V_per_m2": -32.1, "asymmetry": 0.66, "Vzz_axis": "towards a neighbouring Pt"}, "Ge": {"Vzz_1e21_V_per_m2": -6.91, "asymmetry": 0.46, "isotope": "73Ge", "quadrupole_coupling_size_MHz": 32.7, "highest_NQR_line_MHz": 5.36}}}, "ground_state": {"method": "r²SCAN", "program": "dft", "energy_above_hull_meV_per_atom": 9, "magnetic_order": "none"}, "notes_on_the_results": {"notes": ["By Löwdin's projections in the DFT code, Pt's d orbitals hold 9.24 electrons, and dxy + dx²−y² − (dxz + dyz)/2 − dz² is +0.13, with z along the axis of Vzz. These counts move charge from anions to cations, so they compare only between sites with like neighbours, and to about 0.03 electron. A positive imbalance makes Vzz more positive, but uneven p orbitals, which aren't counted, often outweigh it.", "The gradient at Pt is what is left of large parts that cancel.", "At Mg and Ge, a coarser mesh of k-points may change the gradient by up to a quarter, or by 0.04 × 10²¹ V/m² where it is small."]}, "run_times": {"this_property": ["r²SCAN single point with electric field gradients (10 atoms, 2,304 k-points): 60 s on 16 vCPUs (Intel Xeon).", "r²SCAN single point with electric field gradients on a coarser k-mesh as a check (10 atoms, 1,183 k-points): 3.8 min on 4 vCPUs (Intel Xeon).", "r²SCAN single point (10 atoms, 576 k-points): 19 s on 16 vCPUs (AMD EPYC).", "Together these used 36 vCPU-minutes."]}}